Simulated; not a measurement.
{"step": "TiCp(NH)* → Ti(NH)* + (Cp)*", "abbreviations": {"Cp": "cyclopentadienyl, C5H5"}, "face": "TiN(100)", "about": "Part of a network of reactions for the thermal atomic layer deposition of TiN on itself. The slab was cut from the crystal at rev-vdW-DF2's lattice (a = 4.230 Å), and is 6.4 Å thick, with its lowest 50% of atoms held and N and Ti outermost. In rev-vdW-DF2 it had the lowest surface energy of 6 endings with the film's own formula, of 6 low-index faces that aren't polar, each in its smallest cell. In rev-vdW-DF2's tests of this slab with Cl, CO and an adatom, a finer k-mesh than the energies' moved an energy of adsorption by up to 0.03 eV (1.4%), a wider cell (where the site was the same) by 0.010 eV (0.5%), and more held layers by 0.12 eV (6.2%), where the percentages are of those energies' mean size. Its low work function can bring the program's warning of density in the vacuum, but 7.5 Å more vacuum moved the energies of NH₃, NH₂ and Br by under 0.001 eV (0.1% of their binding). Vibrations are taken on a rigid slab, so by the reduced mass the stretch of a bond to one of its N, other than H's, can be a quarter or more too low.", "method": "Plane-wave PAW DFT in our DFT code. rev-vdW-DF2 made the structures and vibrations, from starts that learned potentials proposed, and r²SCAN+rVV10, optB88-vdW and RPBE are single points on those structures. optB88-vdW is close kin to rev-vdW-DF2, so their agreement shows little, and RPBE has no dispersion, so it binds large fragments too weakly. A star marks what is adsorbed. Each fragment is alone in its cell on a clean face, where a film that grows is crowded and rough. Energies are electronic, with no zero-point energy unless they say so. The slab is Ti48N48, with its lowest 48 atoms held, in a cell of 1.07 nm² by 25 Å, with a dipole correction. Its k-mesh is 2×2 shifted for structures and 3×3 for energies, which are extrapolated from a Gaussian smearing of 0.2 eV. Each energy had a search for lower electronic states. rev-vdW-DF2's also tested for a magnet, and the other methods have spin only where it found one. Wavenumbers are with the slab held still, so by the reduced mass the stretch of a bond to one of its atoms is too low, by up to about half where that atom is much the lighter. Reactants and products are each at their lowest found, and apart, from runs that aren't among those timed here. Atoms count as bonded within 1.22 times the sum of their covalent radii plus 0.1 Å, and hollows of different stacking aren't told apart.", "search": "The learned potential PET-MAD began 32 scans, and refined the lowest, which it also tried at 24 other places. Another learned potential climbed from 32 copies of the lowest tops. DFT tried 2 of the lowest paths, and a lower one may exist. Moves between sites and conformers are taken to be faster than the step. One calculator jumped between all these structures, which is the likely cause of any warning on its trajectory's energy.", "known_errors": ["Against 15 barriers of small molecules on Ru, Rh, Ir and NiAl, derived from measurements (three are those of functionals that match molecular beams, one of them RPBE), the mean absolute error was 0.41 eV (46% of the mean size) in rev-vdW-DF2, 0.50 (55%) in r²SCAN+rVV10, 0.35 (39%) in optB88-vdW and 0.16 (18%) in RPBE. On average rev-vdW-DF2 put the 7 from the gas 0.56 eV (77%) too low, the 5 splittings on the surface 0.29 eV (31%) too low and the 3 recombinations 0.28 eV (22%) too high. In rev-vdW-DF2, 29 differences between them of over 0.2 eV (0.87 on average) were 58% off, and 86% had the right sign. So rev-vdW-DF2 missed our pass mark (0.2 eV and 25%, with differences under 50% off and 85% right in sign). RPBE met it. Trends between faces are barely tested. No measured case had a halogen, a precursor or a large ligand, or was on Mo or a silicide.", "In all 26 whole reactions that were checked against tabulated enthalpies (of metal halides, carbonyls and RuO₄), all four methods put the way from the gaseous precursor to the film too far uphill, by a mean 1.6 to 1.9 eV a molecule (47% to 57% of the mean size). Their spread doesn't show this error, and how it's shared among the steps is unknown.", "A random 162 steps were searched again on PET-MAD alone, about three times as hard and from another seed. In rev-vdW-DF2 its top was over 0.1 eV lower (about 14% of a typical barrier) in 24, and that much higher in 11. Only 10 of the lower ones were converged saddles that lead to the products, and those were at most 0.5 eV lower.", "As a test of the program alone, VASP made r²SCAN+rVV10 single points on the same structures for 1099 steps of smaller fragments without spin. Its barriers differed from our DFT code's by a mean 0.004 eV (0.6% of their mean size), and by at most 0.03."], "outcome": "The top is a saddle that was converged on DFT's forces, with a negative curvature along its mode. DFT relaxations from its two sides gave the structures before and after it. Those could stop at 0.05 eV/Å, so either may be a shelf and no true minimum.", "top_above_the_reactants_eV": {"rev-vdW-DF2": 2.04, "r²SCAN+rVV10": 2.09, "optB88-vdW": 1.99, "RPBE": 2.44, "range": "0.45 eV, 21% of their mean size (0.10 eV without RPBE)"}, "reaction_energy_eV": {"rev-vdW-DF2": 1.91, "r²SCAN+rVV10": 2.13, "optB88-vdW": 1.86, "RPBE": 2.28, "range": "0.42 eV, 21% of their mean size (0.27 eV without RPBE)", "signs": "agree"}, "rates": {"about": "By transition-state theory, at kT/h over the highest in free energy of the top and the two sides, with no tunnelling, diffusion or count of equivalent paths. Where two fragments meet, a constant is per site, and is to be multiplied by both coverages. The adsorbate's atoms vibrate harmonically on a rigid slab, with imaginary modes and those under 50 cm⁻¹ raised to that, which understates the entropy of what is loosely bound.", "°C": [200, 300, 400], "forward": {"rev-vdW-DF2_zero_point_change_to_the_top_eV": -0.1, "rev-vdW-DF2_prefactor_over_the_top_at_300_°C_per_s": "1.4e+13", "log10_rate_constant_per_s": {"rev-vdW-DF2": [-7.6, -3.9, -1.3], "r²SCAN+rVV10": [-8.2, -4.4, -1.7], "optB88-vdW": [-7.1, -3.5, -0.9], "RPBE": [-11.9, -7.5, -4.3], "range": [4.8, 4.0, 3.4], "range_without_RPBE": [1.1, 0.9, 0.8]}}, "backward": {"rev-vdW-DF2_zero_point_change_to_the_top_eV": -0.02, "rev-vdW-DF2_prefactor_over_the_top_at_300_°C_per_s": "1.4e+12", "log10_rate_constant_per_s": {"rev-vdW-DF2": [11.0, 11.2, 11.3], "r²SCAN+rVV10": [12.7, 12.6, 12.6], "optB88-vdW": [11.0, 11.2, 11.4], "RPBE": [10.6, 10.9, 11.1], "range": [2.1, 1.7, 1.5], "range_without_RPBE": [1.7, 1.4, 1.3]}}}, "in_rev-vdW-DF2": {"apart": {"TiCp(NH)*": "Ti to 1 N and 4 Ti; N to 1 Ti", "Ti(NH)*": "Ti to 1 N and 4 Ti; N to 1 Ti", "(Cp)*": "C to 1 Ti"}, "along_the_path": {"before": {"eV_against_the_top_on_the_structures_mesh": -0.32, "parting_Ti1–C10_Å": 2.36, "bonded": "Ti to 1 N and 4 Ti; C to 1 Ti; N to 1 Ti"}, "top": {"eV_against_the_top_on_the_structures_mesh": 0.0, "parting_Ti1–C10_Å": 3.1, "bonded": "Ti to 1 N and 4 Ti; N to 1 Ti"}, "after": {"eV_against_the_top_on_the_structures_mesh": -0.1, "parting_Ti1–C10_Å": 3.82, "bonded": "Ti to 1 N and 4 Ti; C to 1 Ti; N to 1 Ti"}}, "at_the_top": {"bonds_to_the_slab_Å": {"Ti1–N(s)": [1.91], "Ti1–Ti(s)": [2.8, 2.91, 3.06, 3.1], "N12–Ti(s)": [2.08]}, "own_bonds_Å": {"C2–C4": 1.42, "C4–C6": 1.42, "C6–C8": 1.41, "C2–C10": 1.43, "C8–C10": 1.42, "Ti1–N12": 1.8}, "bader_charge_e": -0.42, "bader_charges_e": {"Ti1": 1.18, "C2": -0.15, "C4": -0.13, "C6": -0.11, "C8": -0.1, "C10": -0.16, "N12": -1.32}, "work_function_eV": {"clean": 3.17, "with_it": 3.48}, "d_band_centre_of_the_bonded_atoms_when_clean_eV": 0.79, "moment_of_the_cell_μB": 0.2, "largest_move_of_a_slab_atom_Å": 0.21, "wavenumbers_cm-1": "106i 61 63 77 138 158 164 200 209 272 302 339 469 585 598 617 684 717 736 778 815 823 846 984 999 1030 1046 1106 1233 1325 1342 1403 1409 2966 3063 3080 3111 3127 3417", "structure_Å": "Ti1 0.00 0.00 1.93; C2 -2.13 3.82 2.49; H3 -3.21 3.67 2.63; C4 -1.46 5.07 2.49; H5 -1.95 6.05 2.55; C6 -0.07 4.83 2.59; H7 0.71 5.60 2.68; C8 0.14 3.44 2.66; H9 1.09 2.93 2.80; C10 -1.13 2.81 2.59; H11 -1.37 1.78 2.90; N12 1.78 0.23 2.11; H13 2.59 0.15 2.73; Ti(s) -0.54 2.05 -0.07; Ti(s) 2.04 0.32 0.04; Ti(s) -2.26 -0.56 -0.12; Ti(s) 0.31 -2.28 -0.09; N(s) -0.11 -0.11 0.03"}}, "notes": ["In r²SCAN+rVV10 the top lies below the reactants or the products, so the barrier is only the rise to the higher of those."], "doubts": ["Some of these results are doubtful; see the notes after them."], "notes_on_the_results": {"doubts": ["The top has a moment in r²SCAN+rVV10 that differs from rev-vdW-DF2's by over 2 μB, so that energy may include the slab's own magnetism."]}, "run_times": ["a search for a fragment's poses with the learned potential PET-MAD (109 atoms): 591 s on 16 vCPUs (AMD EPYC).", "a search for a step's saddles with the learned potential PET-MAD (109 atoms): 2,822 s on 16 vCPUs (AMD EPYC).", "rev-vdW-DF2 search for a saddle and its ends in our DFT code, with the learned potential PET-MAD choosing the steps, 2 runs (109 atoms): 905 to 1,076 s each on 16 vCPUs (AMD EPYC, Intel Xeon).", "rev-vdW-DF2 relaxation of a slab in our DFT code (96 atoms): 72 s on 16 vCPUs (Intel Xeon).", "rev-vdW-DF2 single point on a slab in our DFT code, with a search for lower electronic states, 2 runs (96 atoms): 53 to 339 s each on 16 vCPUs (AMD EPYC, Intel Xeon).", "r²SCAN+rVV10 single point on a slab in our DFT code, with a search for lower electronic states (96 atoms): 141 s on 16 vCPUs (AMD EPYC).", "optB88-vdW single point on a slab in our DFT code, with a search for lower electronic states (96 atoms): 53 s on 16 vCPUs (AMD EPYC).", "RPBE single point on a slab in our DFT code, with a search for lower electronic states (96 atoms): 125 s on 16 vCPUs (Intel Xeon).", "searches for saddles and their ends with a learned potential, and not DFT (109 atoms): 28 s on one shared H100.", "rev-vdW-DF2 single point on a slab in our DFT code, with a search for lower electronic states (109 atoms): 590 s on 32 vCPUs (Intel Xeon).", "r²SCAN+rVV10 single point on a slab in our DFT code, with a search for lower electronic states (109 atoms): 788 s on 32 vCPUs (Intel Xeon).", "optB88-vdW single point on a slab in our DFT code, with a search for lower electronic states (109 atoms): 472 s on 32 vCPUs (Intel Xeon).", "RPBE single point on a slab in our DFT code, with a search for lower electronic states (109 atoms): 579 s on 32 vCPUs (Intel Xeon).", "rev-vdW-DF2 force constants of an adsorbate by finite differences in our DFT code, 3 runs (109 atoms): 1,051 to 2,720 s each on 16 vCPUs (AMD EPYC, Intel Xeon)."]}